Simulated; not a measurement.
{"formula": "BaBeH4", "space_group": "P4_2/nmc", "property": "orbital make-up of the electronic states", "method": {"name": "r²SCAN, with Löwdin's projections of the states", "program": "our DFT code", "known_error": "In our tests on 61 crystals, our DFT code and VASP agreed within 0.05 eV on a centre and 1 point on a share nine times in ten, but another choice of orbitals often changes a share by 10 to 60% of itself, and typically moves a centre by 0.1 eV, or by 0.3 for an early metal's d and 0.7 for a metal's p."}, "notes": ["Our DFT code projects the states on free atoms' orbitals, made orthogonal by Löwdin's method, and our own script averages over energy, so counts and shares are approximate.", "A shell's centre is the mean energy of the middle 80% of its filled states, over all its element's atoms, and its marks are the means around their 10% and 90% points. Its count includes its share of the bonds, so a formally empty shell has one too.", "Energies are from the valence-band top, and states are counted down to −12 eV, or −17 for Ba 5p. A shell may have gaps between its marks, so its centre is a mean and needn't be a level. Weight in a distant band can pull a mark far out, and the centre too.", "The shares of the highest filled and the lowest empty state are means over any states that are degenerate with them. Those within 0.3 eV can differ, since a flatter band nearby can outweigh that state.", "The rest of the states lies in shells that aren't named, such as most elements' outer s, or in no orbital, as between the atoms. Most metals' empty p shells aren't projected on, so their neighbours' counts and shares take in part of that weight.", "The empty d shell of Ba is projected on for the shares, and not for the counts.", "The d shell of Ba is wide enough to take in part of the neighbours' states, so its weight in the filled states can be too high.", "These states are calculated without spin–orbit coupling, which would split Ba 5p.", "The remaining notes are on the crystal's structure and ground state.", "The gap in r²SCAN is typically 20 to 30% too narrow, by our tests."], "caution": "The crystal's structure or ground state is in some doubt; see the notes after the results.", "structure": {"origin_choice": 2, "cell": {"a": 4.811, "c": 6.664}, "sites": [["Ba", "2a", 0.75, 0.25, 0.75], ["Be", "2b", 0.75, 0.25, 0.25], ["H", "8g", 0.25, 0.5078, 0.625]], "relaxed_in": "r²SCAN", "starting_structure": "a calculated one, made by putting other elements into a structure from the Materials Project or the Crystallography Open Database and relaxing it with the learned potential PET-OMat"}, "values": {"filled_shells": {"Ba 5p": {"electrons_per_atom": 6.0, "centre_eV": -11.15, "lower_mark_eV": -11.3, "upper_mark_eV": -10.1}, "H 1s": {"electrons_per_atom": 1.2, "centre_eV": -1.73, "lower_mark_eV": -4.1, "upper_mark_eV": -0.5}}, "shares_within_0.3_eV_of_the_valence_band_top_percent": {"H 1s": 60, "Ba 5d": 4, "the rest": 36}, "shares_within_0.3_eV_of_the_conduction_band_bottom_percent": {"Ba 5d": 73, "H 1s": 2, "the rest": 25}, "shares_of_the_highest_filled_state_percent": {"H 1s": 63, "the rest": 36}, "shares_of_the_lowest_empty_state_percent": {"Ba 5d": 73, "the rest": 26}}, "ground_state": {"method": "r²SCAN", "program": "our DFT code", "energy_above_hull_meV_per_atom": 6, "magnetic_order": "none"}, "notes_on_the_results": {"notes": ["The highest energy at which Ba 5p holds most of the states is −10.98 eV, and the next band begins 5.90 eV above that.", "The remaining notes are on the crystal's structure and ground state.", "The crystal lies 6 meV per atom above another structure of this formula, one built by analogy with a form of BaBeF₄, in space group Pnma."]}, "run_times": {"this_property": ["Our DFT code, r²SCAN single point with density of states, 2 runs (12 atoms, 100 k-points, 1,296-point k-mesh for the density of states): 8 to 9 s each on 16 vCPUs (Intel Xeon).", "Of these, the runs added for the analysis of the shells (methods run: r²SCAN) used 2.1 vCPU-minutes.", "Of these, the runs added for the analysis of the band edges (methods run: r²SCAN) used 2.4 vCPU-minutes.", "A calculation may also rest on runs that weren't added for it."]}}